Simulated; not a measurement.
{"formula": "Y5Cu2Sn", "space_group": "I4/mcm", "property": "Bader charges", "method": {"name": "r²SCAN, with Bader's analysis of the density", "program": "our DFT code", "known_error": "In our tests on over 100 crystals, our DFT code's and VASP's mean charges of an element differed by 0.01 e in the median, and by about 0.3 e at most, in perchlorates, where our DFT code's match a calculation with all the electrons."}, "notes": ["Sites are numbered by element in the order of the structure's list, and are given only where an element's atoms differ by 0.05 e or more.", "A Bader charge is not an oxidation state: in a salt it's usually smaller, and in an alloy it also counts how the atoms share the space.", "Our own script averages the atoms' charges, and gives any maximum of the density on a bond between two like atoms of a non-metal or metalloid to those atoms.", "Electrons between the atoms, as in an electride, count as an atom's unless the density has a maximum there.", "The values leave out spin–orbit coupling."], "caution": "The crystal's structure or ground state is in some doubt; see the notes after the results.", "values": {"mean_charges_e": {"Y": 1.34, "Cu": -1.98, "Sn": -2.49}, "charges_of_unlike_sites_e": {"Y1": 1.38, "Y2": 1.33}, "mean_basin_volumes_Å3": {"Y": 19.7, "Cu": 29.3, "Sn": 44.3}, "electrons_outside_the_atoms_per_formula_unit": 0.24}, "structure": {"cell": {"a": 7.874, "c": 13.143}, "sites": [["Y", "4c", 0, 0, 0], ["Y", "16l", 0.1579, 0.6579, 0.1413], ["Cu", "8h", 0.3728, 0.8728, 0], ["Sn", "4a", 0, 0, 0.25]], "relaxed_in": "r²SCAN", "starting_structure": "a calculated one from the Alexandria database"}, "ground_state": {"method": "r²SCAN", "program": "our DFT code", "energy_above_hull_meV_per_atom": 23, "magnetic_order": "antiferromagnetic"}, "notes_on_the_results": {"notes": ["The density has maxima away from the nuclei, whose 0.24 electrons per formula unit belong to no atom.", "The remaining notes are on the crystal's structure and ground state.", "DFT often gives a metal weak moments that the real one lacks, so this one's may not be real."]}, "run_times": {"this_property": ["Our DFT code, r²SCAN single point with Bader charges, 2 runs (32 atoms, 128 k-points, spin-polarised): 76 s to 3.3 min each on 16 vCPUs (AMD EPYC)."]}}